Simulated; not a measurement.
{"formula": "CaLa2SiN", "space_group": "P4/mmm", "property": "Bader charges", "method": {"name": "r²SCAN, with Bader's analysis of the density", "program": "our DFT code", "known_error": "In our tests on over 100 crystals, our DFT code's and VASP's mean charges of an element differed by 0.01 e in the median, and by about 0.3 e at most, in perchlorates, where our DFT code's match a calculation with all the electrons."}, "notes": ["A Bader charge is not an oxidation state: in a salt it's usually smaller, and in an alloy it also counts how the atoms share the space.", "Our own script averages the atoms' charges, and gives any maximum of the density on a bond between two like atoms of a non-metal or metalloid to those atoms.", "Electrons between the atoms, as in an electride, count as an atom's unless the density has a maximum there."], "structure": {"cell": {"a": 5.018, "c": 4.795}, "sites": [["Ca", "1a", 0, 0, 0], ["La", "2e", 0, 0.5, 0.5], ["Si", "1c", 0.5, 0.5, 0], ["N", "1b", 0, 0, 0.5]], "relaxed_in": "r²SCAN", "starting_structure": "a calculated one from the Alexandria database"}, "values": {"mean_charges_e": {"Ca": 1.32, "La": 1.38, "Si": -2.2, "N": -1.89}, "mean_basin_volumes_Å3": {"Ca": 14.5, "La": 24.0, "Si": 42.7, "N": 15.6}}, "ground_state": {"method": "r²SCAN", "program": "our DFT code", "energy_above_hull_meV_per_atom": 45, "magnetic_order": "none"}, "run_times": {"this_property": ["Our DFT code, r²SCAN single point with Bader charges (5 atoms, 686 k-points): 10 s on 4 vCPUs (AMD EPYC)."]}}